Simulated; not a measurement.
{"formula": "AlSiP", "space_group": "R3m", "property": "band gap under pressure", "method": {"name": "r²SCAN, from cells of slightly less and more volume with the shape and atoms relaxed, at 0 K", "program": "dft", "known_error": "In our tests of r²SCAN on nine mostly stiff crystals without moments, the gap's dE/d ln V was on average 1.0 eV from the measured one and its dE/dP 7 meV per GPa, though a soft crystal's error per GPa can be many times that."}, "notes": ["The remaining notes are on the crystal's structure and ground state.", "The gap in r²SCAN is typically 20 to 30% too narrow, by our tests."], "caution": "Some of these results are doubtful; see the notes after them.", "structure": {"cell": {"a": 3.856, "c": 28.693}, "sites": [["Al", "3a", 0, 0, 0], ["Al", "3a", 0, 0, 0.4445], ["Si", "3a", 0, 0, 0.2194], ["Si", "3a", 0, 0, 0.9133], ["P", "3a", 0, 0, 0.1397], ["P", "3a", 0, 0, 0.3623]], "relaxed_in": "r²SCAN", "starting_structure": "a calculated one from the Alexandria database"}, "values": {"gap_slope_with_pressure_meV_per_GPa": -10.6, "gap_slope_with_log_volume_eV": 0.96, "least_direct_gap_slope_with_log_volume_eV": -3.43, "hydrostatic_bulk_modulus_GPa": 90.6}, "ground_state": {"method": "r²SCAN", "program": "dft", "energy_above_hull_meV_per_atom": 61, "band_gap_eV": 1.38, "magnetic_order": "none"}, "notes_on_the_results": {"notes": ["With 2% less and more volume (steps of 0.02 in ln V), and the shape and atoms relaxed, the pressure changes by +1.89 and −1.74 GPa, which is a bulk modulus of 90.6 GPa. Each 1% of volume changes a by 0.34% and c by 0.32%.", "The r²SCAN gap changes by −21 meV when squeezed and by +18 meV when stretched, so dE/d ln V is 0.96 eV and dE/dP is −10.6 meV per GPa.", "The least direct gap changes by +68 meV when squeezed and by −69 meV when stretched, so its dE/d ln V is −3.43 eV and its dE/dP is 37.9 meV per GPa.", "A slope of under 1 eV in the volume is within the method's error, so even its sign is unsure."]}, "run_times": {"this_property": ["r²SCAN relaxation in a fixed cell, 5 runs (6 atoms, 432 k-points): from 12 s (3 steps) to 23 s (4 steps) on 4 vCPUs (AMD EPYC), summing to 82 s.", "r²SCAN single point with band energies, 3 runs (6 atoms, 100 k-points, bands at 40 k-points): 8 to 9 s each on 4 vCPUs (AMD EPYC), summing to 26 s.", "Together these used 7.2 vCPU-minutes."]}}